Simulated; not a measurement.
{"formula": "Mg3Se2S", "space_group": "Immm", "property": "infrared spectrum", "method": {"name": "r²SCAN, from the harmonic vibrations at Γ and the Born charges", "program": "dft", "known_error": "In our tests of r²SCAN on 200 measured infrared and Raman lines of 41 crystals, half of the frequencies were within 1.6% and nine in ten within 7%, soft ones worst, but no intensity was compared with a measurement."}, "notes": ["By symmetry, the optical modes are 2Ag + 2B2g + 2B3g, seen in Raman spectra alone; and 3B1u + 3B2u + 3B3u, seen in infrared spectra alone.", "Only a few kinds of bond are examined in naming a mode's motion, so it may also stretch others.", "The lines are at their harmonic, transverse frequencies. Stability away from Γ wasn't calculated. Intensities are areas, averaged over directions and for a mole of the formula as it's written. A relative one has the largest as 100, and is null where symmetry forbids the line. Brackets give the direction of the field that is absorbed. Only the main shares of the kinetic energy are given.", "The remaining notes are on the crystal's structure and ground state.", "The gap in r²SCAN is typically 20 to 30% too narrow, by our tests."], "caution": "Some of these results are doubtful; see the notes after them.", "values": {"infrared_active_lines": 9, "strongest_line_cm-1": 215, "its_intensity_km_per_mol": 591, "total_intensity_km_per_mol": 3016, "highest_polar_longitudinal_frequency_cm-1": 355, "lines": [{"frequency_cm-1": 113, "symmetry": "B2g", "relative_intensity": null, "raman_active": true, "kinetic_energy": "Se 90%"}, {"frequency_cm-1": 129, "symmetry": "B3g", "relative_intensity": null, "raman_active": true, "kinetic_energy": "Se 71%, Mg 29%"}, {"frequency_cm-1": 137, "symmetry": "B2u (∥ b)", "relative_intensity": 42, "raman_active": false, "kinetic_energy": "Mg 86%", "motion": "stretches Mg–S"}, {"frequency_cm-1": 139, "symmetry": "B3u (∥ a)", "relative_intensity": 21, "raman_active": false, "kinetic_energy": "Mg 45%, Se 29%, S 26%"}, {"frequency_cm-1": 167, "symmetry": "Ag", "relative_intensity": null, "raman_active": true, "kinetic_energy": "Se 99%"}, {"frequency_cm-1": 173, "symmetry": "B2g", "relative_intensity": null, "raman_active": true, "kinetic_energy": "Mg 90%"}, {"frequency_cm-1": 178, "symmetry": "B1u (∥ c)", "relative_intensity": 95, "raman_active": false, "kinetic_energy": "Mg 63%, Se 34%", "motion": "stretches Mg–Se"}, {"frequency_cm-1": 205, "symmetry": "B2u (∥ b)", "relative_intensity": 96, "raman_active": false, "kinetic_energy": "S 73%, Mg 27%", "motion": "stretches Mg–S"}, {"frequency_cm-1": 209, "symmetry": "B3u (∥ a)", "relative_intensity": 48, "raman_active": false, "kinetic_energy": "S 54%, Mg 45%", "motion": "stretches Mg–S"}, {"frequency_cm-1": 215, "symmetry": "B3u (∥ a)", "relative_intensity": 100, "raman_active": false, "kinetic_energy": "Mg 82%", "motion": "stretches Mg–Se"}, {"frequency_cm-1": 228, "symmetry": "B2u (∥ b)", "relative_intensity": 32, "raman_active": false, "kinetic_energy": "Mg 60%, Se 26%", "motion": "stretches Mg–Se"}, {"frequency_cm-1": 235, "symmetry": "B3g", "relative_intensity": null, "raman_active": true, "kinetic_energy": "Mg 71%, Se 29%", "motion": "stretches Mg–Se"}, {"frequency_cm-1": 244, "symmetry": "B1u (∥ c)", "relative_intensity": 76, "raman_active": false, "kinetic_energy": "S 73%, Mg 26%", "motion": "stretches Mg–S"}, {"frequency_cm-1": 250, "symmetry": "Ag", "relative_intensity": null, "raman_active": true, "kinetic_energy": "Mg 99%"}, {"frequency_cm-1": 260, "symmetry": "B1u (∥ c)", "relative_intensity": 0, "raman_active": false, "kinetic_energy": "Mg 83%", "motion": "stretches Mg–Se"}]}, "structure": {"cell": {"a": 3.803, "b": 5.39, "c": 11.43}, "sites": [["Mg", "2a", 0, 0, 0], ["Mg", "4i", 0, 0, 0.3417], ["Se", "4j", 0.5, 0, 0.1672], ["S", "2d", 0.5, 0, 0.5]], "relaxed_in": "r²SCAN", "starting_structure": "a calculated one from the Alexandria database"}, "ground_state": {"method": "r²SCAN", "program": "dft", "energy_above_hull_meV_per_atom": 18, "magnetic_order": "none"}, "notes_on_the_results": {"notes": ["The second strongest line, at 205 cm⁻¹, is 96% as strong as the strongest, so a small error could make them change places.", "The Born charges, as means over directions and each element's atoms, are 2.38 for Mg, −2.31 for Se and −2.51 for S."]}, "run_times": {"this_property": ["r²SCAN DFPT Γ-point phonons, permittivity and Born charges with their ground state (6 atoms, 128 k-points, further k-points of its own for the field's response): 26 s on 16 vCPUs (AMD EPYC)."]}}